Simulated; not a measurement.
{"formula": "AgNiF3", "space_group": "R-3", "property": "refractive index and optical absorption", "method": {"name": "r²SCAN+U by independent particles, moved to HSE06's gap, without excitons, local fields, phonons or spin–orbit coupling", "program": "dft", "known_error": "We have no test on magnets, and in our tests on 54 other crystals with direct gaps over 1.2 eV, it missed the refractive index measured below the gap by 3% on average."}, "notes": ["In a magnet one shift for all transitions is crude, and those within an ion's own shell, which colour many such crystals, are missing.", "The onsets share the error of HSE06's gap. In our tests on 44 magnetic insulators of 3d metals, HSE06 missed the measured gap, mostly an edge of absorption, by 0.7 eV on average, and was usually too wide.", "The remaining notes are on the crystal's structure and ground state.", "In our tests on five chlorides and bromides, the gap in r²SCAN with a U was up to 1.5 eV too narrow. We have tested no fluoride, whose gap may be several eV too narrow.", "r²SCAN+U can choose the wrong magnetic order, or give one to a crystal that really has none."], "caution": "The crystal's structure or ground state is in some doubt; see the notes after the results.", "structure": {"cell": {"a": 5.28, "c": 16.727}, "sites": [["Ag", "6c", 0, 0, 0.1477], ["Ni", "6c", 0, 0, 0.3371], ["F", "18f", 0.0072, 0.3762, 0.9328]], "relaxed_in": "r²SCAN+U (U = 2.4 eV on Ni)", "starting_structure": "a calculated one from the Alexandria database"}, "values": {"refractive_index_at_long_wavelengths": 1.63, "electronic_permittivity": 2.65, "refractive_index_at_589_nm": 1.65, "refractive_index_at_589_nm_by_polarisation": {"across c": 1.65, "along c": 1.64}, "birefringence_at_long_wavelengths": 0.005, "birefringence_at_589_nm": 0.004, "abbe_number": 43, "onset_of_direct_absorption_at_1_per_μm_eV": 4.41, "onset_above_band_gap_eV": 0.9, "onset_of_direct_absorption_at_10_per_μm_eV": 5.8, "direct_absorption_at_589_nm_per_μm": 0, "efficiency_of_an_ideal_solar_cell_0.5_μm_thick_by_direct_absorption_percent": 0.0}, "ground_state": {"method": "r²SCAN+U", "program": "dft", "energy_above_hull_meV_per_atom": 39, "magnetic_order": "ferromagnetic", "kind_of_order_is_decided_in_this_method": false}, "notes_on_the_results": {"notes": ["Every transition is moved up by 1.48 eV, which makes the least direct gap 3.50 eV, as in HSE06. That is also its band gap.", "The transition across r²SCAN+U's least direct gap, at Γ, is forbidden or nearly so: its Kane energy 2|p|²/m is under 0.01 eV. No transition at that point up to 3.0 eV higher has a mean Kane energy of 1 eV.", "Direct absorption that is under 1 per μm, but can still matter in a thick piece, begins at the least direct gap of 3.50 eV.", "Some polarisation reaches 1 per μm at 4.30 eV, and at 4.48 eV all of them do, a spread of 0.18 eV. By axis, it is first reached at 4.48 eV across c and 4.30 eV along c.", "Up to 11 eV, the mean ε₂, smoothed by 0.1 eV, has peaks of 1.3 at 6.1 eV and 2.2 at 9.6 eV.", "The remaining notes are on the crystal's structure and ground state.", "The crystal lies 39 meV per atom above another structure of this formula, one from our own calculations in space group Pnma.", "The magnetic order is undecided, since the lowest states are too close to rank with confidence.", "The gap depends on the order: in r²SCAN+U and on the same k-points, another state, with opposed spins and no net moment, has a gap that is 0.14 eV wider."]}, "run_times": {"this_property": ["HSE06 single point (10 atoms, 4×4×4 k-mesh, spin-polarised): 52 s on 16 vCPUs (Intel Xeon).", "r²SCAN+U single point with independent-particle optics (10 atoms, 392 k-points, 100 bands, k·p interpolation between the k-points, spin-polarised): 28 s on 16 vCPUs (AMD EPYC).", "r²SCAN+U single point with independent-particle optics (10 atoms, 392 k-points, 1 k-point for the optics, 25 empty bands, spin-polarised): 29 s on 16 vCPUs (AMD EPYC).", "Together these used 29 vCPU-minutes."]}}